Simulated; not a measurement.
{"what": "The passage of one Zn atom through monolayer h-BN with no defect.", "series": ["Metals through monolayer h-BN with no defect (the metal changes)", "Zn through openings in monolayer h-BN (the opening changes)", "Zn through sheets with no defect (the sheet changes)"], "method": "Plane-wave PAW DFT in our DFT code, with a smooth cutoff about 510 eV, Gaussian smearing of 0.01 eV, a dipole correction and a search for lower electronic states at each minimum and top. Structures, and every value that names no other method, are from r²SCAN+rVV10 on Γ alone, at its own lattice constant. The values of HSE06+rVV10, rev-vdW-DF2, RPBE are single points at those structures, and not their own minima or saddles. HSE06's rVV10 has our DFT code's own fitted damping. RPBE has no dispersion. The periodic cell is neutral, with one guest, and the sheet free-standing, with no substrate, metal film or field. Energies are static, with no zero-point or thermal terms, and with collinear spin and no spin–orbit coupling.", "search": "The learned potential PET-MAD-S 1.6 proposed the structures: it dropped the atom on up to ten spots of each face (or of one, where they're alike) and put it at 16 random places in the sheet, all within 2.3 Å of the cell's middle, and relaxed 6 ways through, of which 2 had their minima relaxed in DFT. The minima and tops given here were then relaxed in r²SCAN+rVV10, with every atom free and the cell fixed, the tops by a climbing elastic band. The atom was also dropped on any of the usual sites that those lacked in r²SCAN+rVV10 itself. The path is the lowest over all those hops, which may be joined through copies by symmetry. Hops that looked far lower than the highest weren't climbed. No path was tried on which the atom stays behind in place of one of the sheet's, so a lower route may exist.", "lab_check": "The barriers are unchecked, as we found no measured one for a metal's passage through a known opening. Against related measurements, mostly on supported sheets or bulk crystals, r²SCAN+rVV10 missed two of our marks. Taking a top under the free atom's energy plus 0.3 eV as passable, it gave 4 of 5 reported outcomes (3 of them inferred with DFT's help), but not the only one that was blocked, Au at bilayer silica. For K on graphene it gave a binding 46% (0.46 eV) stronger, and a height just over 7% lower, than those on graphite, against marks of 25% and 7%. It met our marks on 6 bond lengths in graphene's holes (1.2% off on average; 4 are EXAFS fits of N-doped carbon powders) and on adatoms' sites and magnetism (5 of 6 right, but not Co's site).", "known_errors": "The search can miss a lower path or minimum. A second one, with other random starts and twice the effort, moved 5 of 58 random cases' barriers by over 0.1 eV: one down by 0.4 eV (53%), and four up by 8 to 14%. Another learned potential led DFT to a barrier over 0.1 eV lower in 2 of 27 (by 4 to 5%), and to such a deeper minimum in 1 of 28 (by 7% of its binding). Cells about twice as large moved 10 barriers by 0.05 eV on average (1.5% of their mean, but 45% of the smallest), and their binding energies by up to 7%, though the cases that depend most on the k-mesh weren't among them. In 4 cases VASP, on the same structures, differed by up to 0.02 eV in the barrier (at most 8%) and up to 0.13 eV in the binding energy (29% of that one).", "definitions": "A minimum counts if the guest has pulled none of the sheet's atoms from its place, or else only where no other was found. A landing is the lowest such one that an atom dropped from that side relaxed into, which can lie within the sheet, or at which the proposed paths stopped at over 0.5 Å from the middle on that side, if the way from there has the same top. A barrier is the path's top over that landing, so it leaves out the energy to get away again afterwards. The binding energy is the free atom's and the empty sheet's, less that of the deepest minimum that counts, which needn't lie on the path. A height is over the sheet's middle plane, as that lies about the atom. The solid metal is hcp Zn.", "empty_sheet": {"cell": "B36N36", "unstrained_lattice_constant_A": 2.499, "faces_are_alike": true, "widest_straight_channel_radius_to_the_nuclei_A": 1.44, "buckling_A": 0.01, "cell_moment_muB": {"r²SCAN+rVV10": 0.0, "HSE06+rVV10": 0.0, "rev-vdW-DF2": 0.0, "RPBE": 0.0}, "highest_filled_and_lowest_empty_level_from_the_upper_vacuum_eV": {"r²SCAN+rVV10": [-6.04, -0.84], "HSE06+rVV10": [-6.58, -1.03]}}, "free_atom_moment_muB": {"r²SCAN+rVV10": 0.0, "HSE06+rVV10": 0.0, "rev-vdW-DF2": 0.0, "RPBE": 0.0}, "energies": {"barrier_from_above_eV": {"r²SCAN+rVV10": 7.59, "HSE06+rVV10": 7.9, "rev-vdW-DF2": 7.97, "RPBE": 8.08}, "binding_energy_eV": {"r²SCAN+rVV10": 0.14, "HSE06+rVV10": 0.14, "rev-vdW-DF2": 0.12, "RPBE": -0.1}, "top_over_the_free_atom_eV": {"r²SCAN+rVV10": 7.45, "HSE06+rVV10": 7.76, "rev-vdW-DF2": 7.85, "RPBE": 8.18}, "deepest_minimum_over_the_solid_metal_eV": {"r²SCAN+rVV10": 1.54}, "top_over_the_solid_metal_eV": {"r²SCAN+rVV10": 9.14}}, "agreement": {"barrier_from_above": "The 4 functionals span 0.49 eV (6% of r²SCAN+rVV10's value), and agree on the sign.", "binding_energy": "The 4 functionals span 0.24 eV (171% of r²SCAN+rVV10's value), and differ in sign.", "top_over_the_free_atom": "The 4 functionals span 0.73 eV (10% of r²SCAN+rVV10's value), and agree on the sign."}, "rates": {"about": "log₁₀ of the passages a second of an atom at the upper landing, by Arrhenius's law with an assumed, and not calculated, attempt frequency of 10¹³ per second. It leaves out getting away on the far side, and the atom's leaving by easier ways.", "at_100_C": {"r²SCAN+rVV10": -89.5, "HSE06+rVV10": -93.7, "rev-vdW-DF2": -94.6, "RPBE": -96.1, "spread_in_decades": 6.6}, "at_400_C": {"r²SCAN+rVV10": -43.8, "HSE06+rVV10": -46.1, "rev-vdW-DF2": -46.7, "RPBE": -47.5, "spread_in_decades": 3.7}}, "landing_from_above": {"height_A": 3.24, "nearest_neighbours_A": {"B": [3.53, 3.54, 3.57], "N": [3.54, 3.55, 3.56]}, "guest_hirshfeld_moment_muB": 0.0, "guest_bader_charge_e": 0.02, "largest_move_of_a_sheet_atom_A": 0.03, "cell_moment_muB": {"r²SCAN+rVV10": 0.0, "HSE06+rVV10": 0.0, "rev-vdW-DF2": 0.0, "RPBE": 0.0}, "highest_filled_and_lowest_empty_level_from_the_upper_vacuum_eV": {"r²SCAN+rVV10": [-6.07, -1.05], "HSE06+rVV10": [-6.16, -1.05]}}, "top_of_the_path": {"height_A": -0.3, "nearest_neighbours_A": {"N": [1.78, 1.78, 1.95]}, "guest_hirshfeld_moment_muB": 0.0, "guest_bader_charge_e": 1.12, "sheet_bonds_opened": ["B–N from 1.44 to 3.87 Å", "B–N from 1.44 to 3.29 Å"], "largest_move_of_a_sheet_atom_A": 2.72, "cell_moment_muB": {"r²SCAN+rVV10": 0.0, "HSE06+rVV10": 0.0, "rev-vdW-DF2": 0.0, "RPBE": 0.0}, "highest_filled_and_lowest_empty_level_from_the_upper_vacuum_eV": {"r²SCAN+rVV10": [-6.14, -2.81], "HSE06+rVV10": [-6.7, -2.5]}, "energy_of_bending_the_sheet_alone_eV": 12.01}, "path": {"about": "From above to below, in r²SCAN+rVV10. Energies count from the landing from above, and the images' include the smearing's entropy.", "steps": [{"minimum_eV": 0.0, "height_A": 3.24, "nearest_neighbours_A": {"B": [3.53, 3.54, 3.57], "N": [3.54, 3.55, 3.56]}}, {"hop": "climbed", "top_eV": 7.37, "images_height_A": [3.24, 3.27, 2.92, 2.08, 1.59, 1.37, 1.15], "images_eV": [0.0, 0.06, 0.35, 3.26, 7.37, 6.98, 6.76], "images_cell_moment_muB": [0, 0, 0, 0, 0, 0, 0]}, {"minimum_eV": 6.76, "height_A": 1.15, "nearest_neighbours_A": {"N": [1.85, 1.85], "B": [1.96]}}, {"hop": "climbed", "top_eV": 7.59, "images_height_A": [1.15, 0.93, -0.3, -1.17, -1.37, -1.69, -2.74, -3.24, -3.24], "images_eV": [6.76, 7.0, 7.59, 7.38, 7.13, 6.55, 0.2, 0.0, 0.0], "images_cell_moment_muB": [0, 0, 0, 0, 0, 0, 0, 0, 0]}, {"minimum_eV": 0.0, "height_A": -3.24, "nearest_neighbours_A": {"B": [3.53, 3.54, 3.57], "N": [3.54, 3.55, 3.56]}}], "higher_paths_tops_eV": [8.54]}, "structures": {"about": "Cartesian positions in Å, from r²SCAN+rVV10, of the guest and of 24 of the sheet's atoms about its way.", "cell": [[14.996, 0.0, 0.0], [-7.498, 12.987, 0.0], [0.0, 0.0, 14.0]], "empty": ["B 0.00 1.44 0.00", "N 1.25 0.72 0.00", "B -1.25 3.61 0.00", "N 0.00 2.89 0.00", "B 2.50 -2.89 0.00", "B 1.25 -0.72 0.00", "N 2.50 -1.44 0.00", "B 2.50 1.44 0.00", "N 3.75 0.72 0.00", "B 1.25 3.61 0.00", "N 2.50 2.89 0.00", "B 3.75 -0.72 0.00", "N -3.75 0.72 0.00", "B -2.50 -2.89 0.00", "N -1.25 -3.61 0.00", "B -3.75 -0.72 0.00", "N -2.50 -1.44 0.00", "B -2.50 1.44 0.00", "N -1.25 0.72 0.00", "N -2.50 2.89 0.00", "B 0.00 -2.89 0.00", "N 1.25 -3.61 0.00", "B -1.25 -0.72 0.00", "N 0.00 -1.44 0.00"], "landing_from_above": ["Zn -0.04 0.02 3.23", "B 0.00 1.44 -0.01", "N 1.25 0.72 -0.01", "B -1.25 3.61 0.00", "N 0.00 2.89 0.00", "B 2.50 -2.89 -0.01", "B 1.25 -0.72 -0.02", "N 2.50 -1.44 -0.01", "B 2.50 1.44 0.00", "N 3.75 0.72 0.00", "B 1.25 3.61 0.02", "N 2.50 2.89 0.02", "B 3.75 -0.72 -0.01", "N -3.75 0.72 0.00", "B -2.50 -2.89 0.01", "N -1.25 -3.61 0.01", "B -3.75 -0.72 0.00", "N -2.50 -1.44 0.00", "B -2.50 1.44 -0.01", "N -1.25 0.72 -0.02", "N -2.50 2.89 0.00", "B 0.00 -2.89 0.00", "N 1.25 -3.61 -0.01", "B -1.25 -0.72 -0.01", "N 0.00 -1.44 -0.01"], "top_of_the_path": ["Zn -1.24 -0.70 0.12", "B 0.01 1.48 -0.40", "N 1.24 0.70 -0.17", "B -1.23 3.63 -0.24", "N 0.03 2.92 -0.30", "B 2.55 -2.89 0.08", "B 1.33 -0.74 0.16", "N 2.57 -1.45 -0.01", "B 2.50 1.43 -0.20", "N 3.77 0.72 -0.19", "B 1.27 3.62 -0.23", "N 2.52 2.89 -0.23", "B 3.79 -0.72 -0.16", "N -3.72 0.72 0.01", "B -2.53 -2.97 0.61", "N -1.23 -3.59 0.56", "B -3.85 -0.68 0.31", "N -2.77 -1.50 1.01", "B -2.48 1.51 -0.29", "N -1.27 0.89 -0.67", "N -2.50 2.94 -0.19", "B 0.11 -2.90 0.54", "N 1.31 -3.64 0.26", "B -2.55 -1.16 2.35", "N 0.25 -1.51 0.66"]}, "run_times": ["relaxation with r²SCAN+rVV10 in our DFT code (2 atoms): 4 s on 8 vCPUs (AMD EPYC).", "starting structures, relaxed by the learned potential PET-MAD-S 1.6 (72 atoms): 69 s on 4 vCPUs (AMD EPYC).", "r²SCAN+rVV10 relaxations in our DFT code, with searches for lower electronic states, 9 runs (72 to 73 atoms): 25 to 191 s each on 16 vCPUs (AMD EPYC).", "a search for resting places and paths, by the learned potential PET-MAD-S 1.6 (73 atoms): 1,056 s on 8 vCPUs (AMD EPYC).", "r²SCAN+rVV10 climbing elastic band in our DFT code, with a search for lower electronic states at its top, 3 runs (73 atoms): 240 to 455 s each on 16 vCPUs (AMD EPYC).", "single points in our DFT code, with searches for lower electronic states, by r²SCAN+rVV10, rev-vdW-DF2, RPBE, 4 runs (1 to 73 atoms): 21 to 129 s each on 16 vCPUs (AMD EPYC).", "HSE06+rVV10 single point in our DFT code, started from r²SCAN+rVV10's, with searches for lower electronic states, 4 runs (1 to 73 atoms): 19 to 26 s each on one H200.", "single points in our DFT code, with searches for lower electronic states, by r²SCAN+rVV10 (72 atoms): 111 s on 16 vCPUs (AMD EPYC).", "r²SCAN+rVV10 relaxation of the solid metal in our DFT code (2 atoms): 8 s on 8 vCPUs (AMD EPYC)."]}